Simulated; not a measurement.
{"formula": "Rb2In3", "space_group": "I4/mmm", "property": "elastic stiffness", "method": {"name": "r²SCAN, from the stresses under strains of about 1% with the atoms relaxed, at 0 K", "program": "dft", "known_error": "In our tests of r²SCAN on semiconductors and insulators without moments, the bulk modulus was typically 6% from the measured one (167 crystals), and the shear modulus 4%, mostly too high (57)."}, "notes": ["The constants are the independent ones, in Voigt's notation, with x along a and y in the plane of a and b.", "The first three moduli are a polycrystal's, as Hill's means of Reuss's and Voigt's bounds, and they give the sound speeds and the Debye temperature. The hydrostatic bulk modulus is a single crystal's, in the limit of zero pressure. The minimum conductivity is Cahill's estimate of what vibrations alone would carry in the same solid fully disordered, at high temperature, and isn't the crystal's.", "An elastically stable crystal can still have unstable vibrations."], "caution": "The crystal's structure or ground state is in some doubt; see the notes after the results.", "structure": {"cell": {"a": 6.914, "c": 15.941}, "sites": [["Rb", "4d", 0, 0.5, 0.25], ["Rb", "4e", 0, 0, 0.3905], ["In", "4e", 0, 0, 0.1468], ["In", "8i", 0.2956, 0, 0]], "relaxed_in": "r²SCAN", "starting_structure": "a calculated one from the Materials Project"}, "values": {"bulk_modulus_GPa": 19.3, "shear_modulus_GPa": 12.3, "young_modulus_GPa": 30.5, "poisson_ratio": 0.24, "elastically_stable": true, "elastic_constants_GPa": {"C11": 55.4, "C12": 4.5, "C13": 6.8, "C33": 31.4, "C44": 9.7, "C66": 7.3}, "density_g_per_cm3": 4.49, "hydrostatic_bulk_modulus_GPa": 18.8, "bulk_modulus_bounds_GPa": [18.8, 19.8], "shear_modulus_bounds_GPa": [11.1, 13.6], "universal_anisotropy_index": 1.2, "bulk_over_shear_modulus": 1.56, "young_moduli_along_x_y_z_GPa": [53.8, 53.8, 29.9], "linear_compressibilities_along_x_y_z_per_TPa": [13.8, 13.8, 25.9], "longitudinal_sound_speed_km_per_s": 2.82, "transverse_sound_speed_km_per_s": 1.66, "mean_sound_speed_km_per_s": 1.84, "debye_temperature_K": 163, "minimum_lattice_thermal_conductivity_W_per_m_K": 0.3}, "ground_state": {"method": "r²SCAN", "program": "dft", "energy_above_hull_meV_per_atom": 0, "magnetic_order": "none"}, "notes_on_the_results": {"notes": ["The remaining notes are on the crystal's structure and ground state.", "In r²SCAN, a gap as narrow as this crystal's is often half the real one, or less."]}, "run_times": {"this_property": ["r²SCAN relaxation in a fixed cell for the elastic constants, 5 runs (10 atoms, 147 k-points): from 11 s (2 steps) to 29 s (4 steps) on 16 vCPUs (AMD EPYC), summing to 93 s."]}}